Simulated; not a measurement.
{"material": "amorphous SiO₂/largely crystalline HfO₂ with an oxide layer of 50% La and 50% Th", "family": "dipole layers between amorphous silica and largely crystalline hafnia", "design": {"dopant": "Th", "codopant": "La", "share": 50}, "added_cations_1e14_per_cm2": {"La": 3.63, "Th": 3.63}, "method": "Learned potentials made this structure. NEP89 quenched the two films, and PET-MAD relaxed them, and then, with every mass set to 25 u, melted the middle of the stack at 5000 K, held it at 3200 K for 4.5 ps, cooled it to 1400 K in 9 ps and then to 100 K, and relaxed it. r²SCAN at 500 eV (PAW, Γ point, dipole correction) then relaxed it for up to 12 steps, towards 0.12 eV/Å. Atoms tagged 0 stayed where the potentials put them, and those tagged 2 moved as one body. The undoped stacks' and crystalline oxides' values were calculated beforehand in the DFT code, with the same PAW files. A threshold shift is the vacuum step of a blank, which is the same stack with a layer of HfO₂, less this stack's.", "check_against_measurements": "This method missed its check: for six elements, differences between mean shifts were 0.32 V off, where 0.25 was allowed and predicting no change gives 0.44. That supports a large change's direction, and not its size. The other quantities are unchecked. No measured shift was compared for Th.", "limits": "There is no silicon channel, gate metal or fixed charge, and the layer was put at the interface by hand. The potentials have no explicit long-range electrostatics. PET-MAD's energies favour large dipoles more than r²SCAN's do, so it probably exaggerates differences between layers. The slab's free faces can set its gap. The melt's height is fixed by an assumed volume for each oxide, which the added thickness mostly repeats.", "note": "This is one small glass. Its step scatters from glass to glass by 0.6 to 1.2 V, depending on the layer, so only the mean of many is a prediction. A state's shares are as the DFT code divides it among the atoms, and another division would give other shares.", "zero_of_the_shifts": "The blank only adds HfO₂ to HfO₂, which should shift nothing, yet its vacuum step lies 0.26 ± 0.05 V from that of the stack with no layer, for an unknown cause. So the zero of these shifts is unsure by about that much, and those from the blank were mostly more negative than the measured ones.", "threshold_shift_of_all_cells_V": {"mean": -0.472, "standard_error": 0.069, "cells": 128, "mean_from_the_stack_with_no_layer": -0.207}, "r2SCAN": {"vacuum_step_hafnia_less_silica_eV": -0.368, "slab_gap_eV": 4.439, "highest_filled_state_shares": {"O": 0.9, "Si": 0.0, "Hf": 0.02, "Th": 0.06, "La": 0.02}, "lowest_empty_state_shares": {"O": 0.61, "Si": 0.13, "Hf": 0.04, "Th": 0.03, "La": 0.19}, "threshold_shift_V": -1.028, "largest_force_left_eV_per_angstrom": 0.041, "dopants": {"La": {"effective_coordination_number": 4.63, "oxygen_bond_angstrom": 2.391, "share_of_its_oxygens_on_Si": 0.33, "share_of_its_oxygens_on_Hf": 0.53}, "Th": {"effective_coordination_number": 6.17, "oxygen_bond_angstrom": 2.342, "share_of_its_oxygens_on_Si": 0.18, "share_of_its_oxygens_on_Hf": 0.73}}, "Si_O_Si_bridges": 43, "oxygens_on_one_Si": 10, "O_O_bonds": 0}, "structure_from_the_learned_potentials": {"cell_angstrom": [10.5, 10.5, 30.0], "elements": "O O Si O Si O O O O O Si Si O O O O O O O Si O O Si O O O O O Si O O O O Si O Si O Si O O Si O O O Si O O O Si O Si Si Si Si Si O O O O O O O O O Si Si Si Si O Si O Si O O O Hf O O O O O O O Hf Hf O O O O O Hf Hf O O O O O O Hf Hf O O Hf O Hf O O Hf Hf O Hf Hf O O Hf O Hf O O Hf O O O O O O Hf O Hf O O Hf O O O Hf O Hf Hf O O Hf Hf O O O Th O O O La O Th O O O Th O La O O La O Th La O", "tags": "1110110010000111110001001100101010111010100110110100000000110000011111112122121211122221112122111121111112211221122212222121222211221112112221121111111111111111111111", "positions_angstrom": [[2.342, 3.558, 12.227], [10.178, 4.672, 9.685], [1.303, 0.667, 9.474], [2.556, 7.418, 8.909], [1.401, 8.689, 16.834], [9.53, 3.102, 13.739], [2.048, 0.667, 8.082], [3.734, 3.728, 6.148], [1.339, 9.63, 10.036], [0.396, 8.59, 7.864], [4.088, 7.032, 8.558], [5.14, 9.681, 7.029], [4.251, 5.845, 7.471], [0.718, 1.443, 12.608], [5.097, 7.688, 12.319], [8.695, 0.809, 13.484], [0.213, 7.265, 10.088], [0.597, 5.5, 11.95], [7.866, 5.01, 7.759], [4.957, 4.532, 6.832], [5.914, 10.472, 8.231], [8.165, 0.042, 9.579], [1.022, 4.642, 8.722], [4.654, 8.32, 7.768], [5.39, 10.299, 12.355], [6.459, 8.879, 10.435], [7.579, 8.41, 8.06], [7.849, 2.363, 8.498], [9.628, 1.892, 12.675], [9.134, 9.117, 5.987], [8.073, 1.257, 16.248], [1.551, 3.405, 7.81], [5.467, 5.122, 11.943], [1.189, 8.236, 9.212], [7.214, 3.705, 12.9], [10.022, 5.944, 10.777], [7.353, 8.565, 13.09], [7.139, 3.821, 8.578], [3.112, 6.079, 12.032], [9.204, 5.132, 5.616], [2.031, 4.968, 11.494], [6.347, 9.361, 5.954], [3.873, 10.435, 6.356], [2.197, 4.857, 9.866], [6.195, 8.927, 12.042], [7.524, 7.031, 5.873], [6.994, 4.063, 10.18], [10.357, 1.328, 9.177], [2.306, 0.413, 6.498], [2.204, 1.54, 10.506], [7.704, 5.474, 6.21], [7.001, 9.549, 9.054], [0.225, 5.644, 6.004], [2.143, 3.384, 6.268], [7.676, 8.526, 6.434], [5.615, 3.677, 8.049], [6.231, 4.824, 5.804], [2.024, 1.841, 5.765], [4.812, 6.615, 9.916], [8.964, 2.058, 11.158], [0.423, 7.21, 5.548], [0.58, 5.734, 7.597], [1.295, 9.807, 5.832], [1.266, 4.502, 5.439], [0.193, 8.676, 6.272], [4.613, 6.4, 11.483], [6.305, 3.739, 11.595], [8.802, 1.519, 9.605], [8.619, 6.157, 11.473], [5.041, 1.314, 12.801], [3.382, 1.364, 12.979], [2.16, 1.947, 12.058], [9.239, 6.951, 22.726], [3.878, 3.264, 20.574], [7.489, 9.703, 24.5], [5.742, 8.414, 24.12], [4.038, 0.422, 20.86], [2.243, 4.431, 22.536], [0.546, 8.44, 20.639], [3.993, 2.021, 24.559], [6.164, 2.844, 17.17], [5.38, 5.172, 18.658], [4.082, 4.536, 16.133], [9.245, 3.172, 24.124], [0.49, 0.587, 23.026], [5.747, 4.422, 22.54], [0.495, 2.021, 24.553], [0.453, 9.879, 16.314], [9.016, 8.085, 19.067], [4.12, 5.723, 20.895], [9.24, 8.415, 24.119], [9.324, 9.675, 20.385], [3.986, 9.705, 24.494], [7.49, 7.263, 24.547], [2.363, 3.326, 18.428], [0.405, 0.439, 20.829], [2.36, 6.088, 18.99], [7.246, 9.009, 16.482], [7.491, 5.832, 23.02], [7.716, 2.409, 14.642], [9.128, 6.897, 14.803], [0.52, 7.271, 16.955], [4.244, 6.896, 19.149], [6.288, 2.51, 19.782], [2.172, 9.722, 20.356], [3.988, 7.265, 24.546], [3.991, 4.46, 24.492], [2.256, 4.414, 20.266], [6.065, 4.796, 16.657], [0.486, 9.706, 24.491], [3.989, 5.834, 23.02], [7.452, 1.634, 18.247], [7.539, 5.236, 20.814], [7.495, 2.019, 24.561], [3.991, 0.587, 23.032], [0.492, 4.462, 24.488], [0.502, 7.082, 19.133], [5.745, 9.673, 22.542], [2.242, 6.953, 22.722], [5.745, 3.169, 24.127], [2.244, 1.701, 22.738], [5.801, 6.103, 14.95], [5.74, 6.947, 22.73], [0.483, 5.739, 20.862], [2.238, 9.677, 22.536], [9.243, 4.426, 22.537], [2.244, 3.173, 24.122], [5.744, 1.698, 22.745], [5.641, 9.669, 20.442], [5.05, 7.661, 17.439], [9.242, 1.701, 22.74], [7.492, 0.584, 23.033], [9.97, 5.39, 18.58], [3.819, 8.506, 20.264], [6.222, 7.858, 19.777], [2.24, 8.417, 24.116], [0.562, 3.239, 20.384], [5.731, 4.29, 20.468], [0.49, 5.836, 23.014], [7.495, 4.459, 24.495], [9.235, 9.676, 22.54], [9.373, 4.454, 20.294], [7.244, 7.755, 18.017], [0.491, 7.266, 24.542], [5.38, 2.394, 11.609], [1.783, 8.708, 18.45], [0.379, 1.851, 18.586], [1.528, 5.121, 15.215], [0.268, 3.065, 16.648], [2.767, 8.512, 15.943], [4.938, 9.811, 16.28], [7.786, 4.264, 15.451], [7.558, 6.113, 13.538], [7.63, 6.016, 17.304], [5.816, 1.607, 14.183], [8.78, 3.002, 18.971], [9.945, 5.222, 16.232], [9.071, 0.357, 18.748], [3.405, 6.401, 15.022], [7.477, 10.472, 20.894], [3.734, 1.148, 16.614], [2.395, 3.013, 15.749], [2.253, 0.645, 18.956], [4.142, 1.898, 18.777], [8.96, 9.505, 15.104], [5.859, 0.086, 18.535]]}, "structure_after_r2SCAN": {"cell_angstrom": [10.5, 10.5, 30.0], "elements": "O O Si O Si O O O O O Si Si O O O O O O O Si O O Si O O O O O Si O O O O Si O Si O Si O O Si O O O Si O O O Si O Si Si Si Si Si O O O O O O O O O Si Si Si Si O Si O Si O O O Hf O O O O O O O Hf Hf O O O O O Hf Hf O O O O O O Hf Hf O O Hf O Hf O O Hf Hf O Hf Hf O O Hf O Hf O O Hf O O O O O O Hf O Hf O O Hf O O O Hf O Hf Hf O O Hf Hf O O O Th O O O La O Th O O O Th O La O O La O Th La O", "tags": "1110110010000111110001001100101010111010100110110100000000110000011111112122121211122221112122111121111112211221122212222121222211221112112221121111111111111111111111", "positions_angstrom": [[2.307, 3.598, 12.23], [10.151, 4.644, 9.625], [1.289, 0.662, 9.464], [2.556, 7.418, 8.909], [1.6, 9.062, 16.462], [9.554, 3.268, 13.598], [2.048, 0.667, 8.082], [3.734, 3.728, 6.148], [1.345, 9.631, 10.034], [0.396, 8.59, 7.864], [4.088, 7.032, 8.558], [5.14, 9.681, 7.029], [4.251, 5.845, 7.471], [0.681, 1.489, 12.548], [5.056, 7.686, 12.277], [8.617, 0.98, 13.342], [0.225, 7.252, 10.057], [0.487, 5.482, 11.901], [7.866, 5.01, 7.759], [4.957, 4.532, 6.832], [5.914, 10.472, 8.231], [8.142, 0.047, 9.616], [1.022, 4.642, 8.722], [4.654, 8.32, 7.768], [5.25, 10.286, 12.278], [6.377, 8.868, 10.376], [7.579, 8.41, 8.06], [7.849, 2.363, 8.498], [9.603, 2.029, 12.592], [9.134, 9.117, 5.987], [8.364, 1.386, 16.03], [1.551, 3.405, 7.81], [5.317, 5.072, 11.902], [1.189, 8.236, 9.212], [7.159, 3.755, 12.827], [9.978, 5.936, 10.676], [7.323, 8.66, 12.962], [7.139, 3.821, 8.578], [3.02, 6.165, 11.982], [9.204, 5.132, 5.616], [1.961, 5.012, 11.508], [6.347, 9.361, 5.954], [3.873, 10.435, 6.356], [2.163, 4.862, 9.881], [6.114, 8.95, 11.973], [7.524, 7.031, 5.873], [6.959, 4.107, 10.156], [10.336, 1.269, 9.118], [2.306, 0.413, 6.498], [2.178, 1.588, 10.46], [7.704, 5.474, 6.21], [7.001, 9.549, 9.054], [0.225, 5.644, 6.004], [2.143, 3.384, 6.268], [7.676, 8.526, 6.434], [5.615, 3.677, 8.049], [6.231, 4.824, 5.804], [2.024, 1.841, 5.765], [4.812, 6.6, 9.902], [8.989, 2.175, 11.06], [0.423, 7.21, 5.548], [0.58, 5.734, 7.597], [1.295, 9.807, 5.832], [1.266, 4.502, 5.439], [0.193, 8.676, 6.272], [4.543, 6.396, 11.46], [6.238, 3.755, 11.545], [8.8, 1.521, 9.58], [8.536, 6.213, 11.233], [5.02, 1.328, 12.714], [3.362, 1.43, 12.931], [2.124, 1.985, 12.012], [9.414, 7.336, 22.328], [4.057, 3.62, 20.213], [7.664, 10.089, 24.102], [5.917, 8.8, 23.722], [4.219, 0.792, 20.472], [2.419, 4.816, 22.139], [0.732, 8.79, 20.25], [4.168, 2.406, 24.161], [6.53, 3.037, 16.567], [5.511, 5.478, 18.287], [4.253, 4.657, 15.906], [9.421, 3.557, 23.726], [0.666, 0.972, 22.628], [5.922, 4.808, 22.142], [0.67, 2.406, 24.155], [0.645, 10.247, 15.964], [9.185, 8.389, 18.697], [4.297, 6.086, 20.515], [9.415, 8.801, 23.721], [9.51, 9.994, 20.02], [4.162, 10.09, 24.096], [7.666, 7.648, 24.149], [2.481, 3.659, 18.123], [0.572, 0.789, 20.45], [2.538, 6.43, 18.594], [7.405, 9.239, 16.186], [7.666, 6.217, 22.622], [7.706, 2.618, 14.605], [9.293, 7.092, 14.454], [0.759, 7.616, 16.527], [4.393, 7.252, 18.8], [6.426, 2.917, 19.275], [2.342, 10.091, 19.974], [4.163, 7.65, 24.148], [4.166, 4.845, 24.094], [2.414, 4.757, 19.895], [6.241, 5.054, 16.359], [0.662, 10.091, 24.093], [4.165, 6.219, 22.622], [7.664, 1.861, 17.944], [7.708, 5.596, 20.417], [7.67, 2.404, 24.163], [4.167, 0.972, 22.634], [0.668, 4.847, 24.09], [0.683, 7.434, 18.74], [5.92, 10.059, 22.144], [2.417, 7.338, 22.324], [5.921, 3.554, 23.729], [2.419, 2.086, 22.34], [5.896, 6.294, 14.732], [5.916, 7.332, 22.332], [0.646, 6.123, 20.464], [2.414, 10.062, 22.138], [9.418, 4.811, 22.139], [2.419, 3.558, 23.724], [5.919, 2.083, 22.347], [5.795, 10.028, 20.058], [5.163, 7.901, 17.047], [9.417, 2.087, 22.342], [7.668, 0.969, 22.635], [10.184, 5.717, 18.184], [3.977, 8.876, 19.882], [6.355, 8.197, 19.419], [2.415, 8.802, 23.718], [0.709, 3.604, 20.059], [5.896, 4.644, 20.092], [0.665, 6.221, 22.617], [7.671, 4.845, 24.097], [9.41, 10.062, 22.142], [9.545, 4.811, 19.896], [7.407, 7.998, 17.706], [0.667, 7.651, 24.144], [5.361, 2.378, 11.507], [1.963, 9.061, 18.074], [0.549, 2.208, 18.235], [1.727, 5.364, 14.838], [0.488, 3.339, 16.259], [2.961, 8.92, 15.571], [5.116, 10.143, 15.901], [7.982, 4.6, 15.135], [7.638, 6.242, 13.345], [7.796, 6.263, 17.026], [5.837, 1.593, 14.071], [8.96, 3.312, 18.611], [10.172, 5.473, 15.866], [9.294, 0.661, 18.408], [3.554, 6.681, 14.97], [7.643, 10.867, 20.464], [3.874, 1.468, 16.276], [2.567, 3.209, 15.262], [2.423, 1.009, 18.587], [4.289, 2.283, 18.377], [9.154, 9.703, 14.851], [5.993, 0.437, 18.162]]}, "run_times": ["melt and quench of 2 cells with the learned potential PET-MAD, 64 runs (166 atoms): 2,621 to 6,286 s each on 4 vCPUs (AMD EPYC, Intel Xeon).", "r²SCAN relaxation, 128 runs (166 atoms): 142 to 2,035 s each on 16 vCPUs (AMD EPYC, Intel Xeon).", "HSE06 single point, 4 runs (166 atoms): 445 to 639 s each on 16 vCPUs (AMD EPYC)."]}